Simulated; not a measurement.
{"formula": "Ti2CrCu", "space_group": "P4/mmm", "property": "Bader charges", "method": {"name": "r²SCAN, with Bader's analysis of the density", "program": "our DFT code", "known_error": "In our tests on over 100 crystals, our DFT code's and VASP's mean charges of an element differed by 0.01 e in the median, and by about 0.3 e at most, in perchlorates, where our DFT code's match a calculation with all the electrons."}, "notes": ["A Bader charge is not an oxidation state: in a salt it's usually smaller, and in an alloy it also counts how the atoms share the space.", "Our own script averages the atoms' charges, and gives any maximum of the density on a bond between two like atoms of a non-metal or metalloid to those atoms.", "Electrons between the atoms, as in an electride, count as an atom's unless the density has a maximum there.", "The remaining notes are on the crystal's structure and ground state.", "r²SCAN puts the magnetic metals Cr, Fe and Co too low in energy beside many of their compounds, so one that has been made can seem unstable, most of all where that element is among its competing phases.", "r²SCAN can give a metal moments that are too large, or that the real one lacks, and can choose the wrong order."], "structure": {"cell": {"a": 3.037, "c": 6.281}, "sites": [["Ti", "2g", 0, 0, 0.247], ["Cr", "1c", 0.5, 0.5, 0], ["Cu", "1d", 0.5, 0.5, 0.5]], "relaxed_in": "r²SCAN", "starting_structure": "a calculated one from the Alexandria database"}, "values": {"mean_charges_e": {"Ti": 1.08, "Cr": -0.96, "Cu": -1.21}, "mean_basin_volumes_Å3": {"Ti": 11.3, "Cr": 17.6, "Cu": 17.8}}, "ground_state": {"method": "r²SCAN", "program": "our DFT code", "energy_above_hull_meV_per_atom": 73, "magnetic_order": "ferromagnetic"}, "run_times": {"this_property": ["Our DFT code, r²SCAN single point with Bader charges (4 atoms, 3,584 k-points, spin-polarised): 69 s on 4 vCPUs (AMD EPYC)."]}}